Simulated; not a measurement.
{"formula": "NaAlSn2F8", "space_group": "P-1", "property": "relaxed structure and formation energy", "method": {"name": "r²SCAN", "program": "dft", "known_error": "On oxides and halides in our tests, it missed measured formation enthalpies by 0.07 eV per atom and volumes by 1% on average. Its competing phases and elements may have used any of our builds. Put on one zero, their energies agreed within 0.13 meV per atom in nine of ten, but about one magnetic run in fifty ended in another state."}, "notes": ["The values with spin–orbit coupling rest on a further run, with no atom moved. All the others leave it out.", "The hull is built from a list of measured and predicted phases of these elements, in the same method. Most of those were relaxed by a learned potential and then loosely by DFT, which in a few left the potential's cell as it was.", "A label such as F1 counts that element's sites, in the structure's order.", "The formation energy is relative to bcc Na, fcc Al, grey Sn and F₂ molecules.", "Our list of phases has no other structure of this formula, so none was compared.", "The gap of a halide in r²SCAN is typically 25 to 35% too narrow, by our tests."], "caution": "Some of these results are doubtful; see the notes after them.", "values": {"formation_energy_eV_per_atom": -2.961, "energy_above_hull_meV_per_atom": 52, "cohesive_energy_eV_per_atom": 4.48, "band_gap_eV": 4.63, "gap_is_direct": false, "least_direct_gap_eV": 4.67, "density_g_per_cm3": 4.01, "volume_Å3_per_atom": 15.18, "magnetic_order": "none", "formation_energy_with_spin_orbit_eV_per_atom": -2.955, "band_gap_with_spin_orbit_eV": 4.61, "least_direct_gap_with_spin_orbit_eV": 4.65, "dimensions_of_bonding": 3, "is_polar": false, "nearest_neighbours_Å": {"Al–F": 1.78, "Sn–F": 2.07, "Na–F": 2.18}, "neighbours": {"Na": "4 F (2 at 2.18 and 2 at 2.19 Å) [NaF₄ square, angles 82 to 98°]", "Al": "6 F (2 at 1.78, 2 at 1.81 and 2 at 1.87 Å) [AlF₆ octahedron]", "Sn": "5 F (4 at 2.07 to 2.30 and 1 at 2.71 Å) [1 more F at 3.18 Å]", "F1 and F2": "1 Al at 1.81 to 1.87 Å and 1 Sn at 2.07 to 2.26 Å (Al–F–Sn 154 to 159°)", "F3": "1 Al at 1.78 Å, 1 Na at 2.19 Å and 1 Sn at 2.71 Å", "F4": "2 Sn at 2.13 and 2.30 Å and 1 Na at 2.18 Å"}, "shortest_distances_of_other_pairs_Å": {"Na–Sn": 3.29, "Sn–Sn": 3.65, "Na–Al": 3.74, "Al–Sn": 3.87}, "lowest_mixture_of_other_formulas": [{"formula": "NaSn2F5", "space_group": "P4_2/nbc", "share_of_atoms": 0.667, "formation_energy_eV_per_atom": -2.584, "structure_is_from": "the Materials Project"}, {"formula": "AlF3", "space_group": "R-3c", "share_of_atoms": 0.333, "formation_energy_eV_per_atom": -3.87, "structure_is_from": "the Materials Project"}], "energy_above_that_mixture_meV_per_atom": 52}, "structure": {"cell": {"a": 5.38, "b": 5.315, "c": 7.484, "alpha": 111.18, "beta": 113.98, "gamma": 79.19}, "sites": [["Na", "1a", 0, 0, 0], ["Al", "1b", 0, 0, 0.5], ["Sn", "2i", 0.5576, 0.526, 0.7833], ["F", "2i", 0.3132, 0.1976, 0.6238], ["F", "2i", 0.2049, 0.7156, 0.5733], ["F", "2i", 0.0584, -0.1235, 0.2646], ["F", "2i", 0.3144, 0.6808, 0.9682]], "relaxed_in": "r²SCAN", "before_relaxation": {"source": "a calculated one from the Alexandria database", "space_group": "P-1", "cell": {"a": 5.21, "b": 5.24, "c": 6.944, "alpha": 90.76, "beta": 93.64, "gamma": 92.1}, "sites": [["Na", "1a", 0, 0, 0], ["Al", "1b", 0, 0, 0.5], ["Sn", "2i", 0.4893, 0.5062, 0.7332], ["F", "2i", 0.1674, 0.1901, 0.7066], ["F", "2i", 0.1866, 0.7269, 0.5685], ["F", "2i", 0.2334, 0.0969, 0.3246], ["F", "2i", 0.3115, 0.6793, 0.9702]]}}, "notes_on_the_results": {"notes": ["DFT reaches this structure both by itself and after a learned potential has taken the relaxation's first steps. No distortion of lower symmetry was looked for, except any that an order of spins or orbitals brings, so the crystal may be unstable against one.", "The crystal's relaxation moved far from the starting structure.", "Through its 4 F, Na shares edges with 2 Sn, and corners with 2 Al and 2 Sn. Through its 6 F, Al shares corners with 2 Na and 6 Sn. Through its 5 F, Sn shares edges with 1 Na and 1 Sn, and corners with 1 Na and 3 Al.", "No moments survive from a start with parallel spins.", "The band gap is indirect, from a point near k = (0.23, 0.51, −0.17) to the zone-boundary point k = (0, 0.5, 0). At their nearest, the two edges' k-points lie 0.28 Å⁻¹ apart. The least direct gap lies at the zone-boundary point k = (0, 0.5, 0). Here k is in the reciprocal axes of the conventional cell."]}, "run_times": {"relaxation_and_ground_state": ["The learned potential PET-MAD, first guess at the structure, which DFT may not use (12 atoms): 15 s on 4 vCPUs (AMD EPYC).", "r²SCAN single point, 3 runs (12 atoms): from 14 s (45 k-points) to 17 s (60 k-points, spin-polarised) on 4 vCPUs (Intel Xeon), summing to 48 s.", "r²SCAN single point (12 atoms, 245 k-points): 10 s on 16 vCPUs (Intel Xeon).", "r²SCAN relaxation, 3 runs (12 atoms): from 6 s (45 k-points, 2 steps) to 18 s (36 k-points, 19 steps) on 16 vCPUs (Intel Xeon), summing to 35 s.", "r²SCAN single point with band energies (12 atoms, 60 k-points, bands at 186 k-points): 13 s on 16 vCPUs (Intel Xeon).", "r²SCAN single point with band energies (12 atoms, 60 k-points, bands at 46 k-points): 25 s on 4 vCPUs (Intel Xeon).", "r²SCAN+SOC single point with band energies (12 atoms, 45 k-points, bands at 13 k-points): 10 s on 16 vCPUs (Intel Xeon).", "Together these used 24 vCPU-minutes."]}}